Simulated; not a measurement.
{"subject": "Diffusion of one W adatom on one layer of pseudomorphic Zn on Cu(111)", "series": ["Adatoms on one layer of pseudomorphic Zn on Cu(111), in which the adatom changes", "W adatoms on Cu(111), with a pseudomorphic cap beneath them, in which the cap changes"], "substrate": "The cell has Cu₄₈Zn₁₆ and one adatom, in 10.07 × 10.07 Å at 60°, and is 21.7 Å high. It was cut from the fcc crystal (a = 3.561 Å in r²SCAN+rVV10), with close-packed rows along x, and its lowest 32 atoms are held. The added element's arrangement is a chosen model, begun on the sites that continue the metal's own stacking, and wasn't compared with others, such as mixed, clustered or misfitted ones. The clean slab was relaxed in each semilocal method, also from one random shake, which found nothing lower by over 0.02 eV. No other reconstruction was tried, whatever the real face does.", "method": {"r²SCAN+rVV10": "Plane-wave PAW in the DFT code, with a cutoff of 450 eV (the middle of a smooth one), 3 × 3 k-points centred on Γ, Gaussian smearing of 0.15 eV extrapolated to zero, and a dipole correction. Spin is collinear, with a free moment. Each site and saddle is converged to 0.03 eV/Å on DFT's own forces, and each saddle's DFT curvature along its path is negative or nearly zero, unless a doubt says otherwise. Forces had an SCF tolerance of 1e-6 eV an atom, which is looser than the default. Each energy had the default, and the program's search for lower electronic states.", "PBEsol": "Converged in the same way at its own lattice constant (+0.1%), with a cutoff of 420 eV. r²SCAN+rVV10's points didn't give its barriers, so it had a search of its own, from those paths.", "RPBE": "Converged in the same way at its own lattice constant (+3.2%), with a cutoff of 420 eV. r²SCAN+rVV10's points didn't give its barriers, so it had a search of its own, from those paths.", "search": "The learned potential PET-MAD-S v1.6.0 and then PET-OMat-S v1.0.0, corrected to this case's 54 r²SCAN+rVV10 points, proposed the structures. From 6 unlike places it found 2 sites and traced 12 paths between sites, and 3 exchanges with one surface atom, of which DFT followed the lowest if it came within about 0.6 eV of the hops. Every energy here is DFT's, but which sites a saddle joins, and the stability of each point in other directions, rest on that corrected potential.", "left_out": "The energies have no zero-point or thermal part, and no spin–orbit coupling. The cell is neutral, and the surface has no defects but those named."}, "known_errors": ["No measurement on a strained, capped, alloyed or partly covered metal was compared. Against 87 measured barriers on flat faces, mostly of metals, r²SCAN+rVV10's median error is 26% (0.08 eV), more often too high than too low, which misses our mark of 20%. Between cases that share an adatom or a substrate and differ by over 0.1 eV, it has the right order in 169 of 186 pairs, with a mean error of 47% of the mean difference. The measurements have errors too, and those of different laboratories sometimes differ severalfold. On the 67 that all three have, the median errors are 25% in r²SCAN+rVV10, 26% in PBEsol and 19% in RPBE.", "Against 26 measured adsorption energies of metal atoms, nearly all on metals, r²SCAN+rVV10's median error is 26% (0.53 eV; always guessing the measured median gives 15%), and it binds too strongly in 21. That misses our mark of 10%.", "A harder search from other starts, begun on another potential, was made for 24 random cases of this sort. It changed none of 31 barriers by over 0.03 eV, and 2 more had a value in only one of the searches. Rearranged structures are only met by chance, and it met one over 0.1 eV below the usual search's lowest in 1 of those cases. In one its lowest site was 1.6 eV (20%) higher.", "In 15 random cases on flat metals, two more layers with a finer k-mesh and more vacuum changed barriers by a mean of 0.01 eV (2% of their mean size) and at most 0.03 eV, and adsorption energies by a mean of 0.04 eV (1% or less of their mean size) and at most 0.14 eV. In 1 case the larger cell gave no barrier. In one more the two cells' lowest sites were unlike structures, 2.8 eV apart.", "In 11 random cases on flat metals, a wider cell changed barriers by a mean of 0.01 eV (3% of their mean size) and at most 0.07 eV, and adsorption energies by a mean of 0.04 eV (1% of their mean size) and at most 0.11 eV. In one more the two cells' lowest sites were unlike structures, 1.1 eV apart."], "meanings": "An adsorption energy is from the clean slab and the free atom, and is negative where the atom binds. A barrier for hopping is the highest saddle on the lowest route that was found from the adatom's lowest site to a copy of it, less that site's energy. A structure counts as rearranged, and not as a site, if an atom of the slab has left its place, or if the adatom lies over 2 Å below where it would touch the slab from above (by covalent radii). In an exchange the adatom takes a surface atom's place, and that atom becomes the adatom. Its barrier also counts from the lowest site.", "doubts": ["Some of these results are doubtful; see the notes after them."], "energies_eV": {"barrier for hopping, in the easiest direction": {"r²SCAN+rVV10": 0.451, "PBEsol": 0.501, "RPBE": 0.642}, "barrier for exchange with a surface atom": {"r²SCAN+rVV10": 0.873, "PBEsol": 1.028}, "adsorption energy": {"r²SCAN+rVV10": -3.156, "PBEsol": -3.982, "RPBE": -3.227}, "energy after an exchange, from the adatom's lowest site": {"r²SCAN+rVV10": -2.663}, "adsorption energy in the rearranged structure": {"r²SCAN+rVV10": -3.531}}, "agreement_between_methods": ["The barrier for hopping spans 0.191 eV among these 3 methods, or 36% of their mean size.", "The adsorption energy spans 0.826 eV among these 3 methods, or 24% of their mean size.", "Of the easiest hop and exchange, the easiest hop is lower in r²SCAN+rVV10 and PBEsol.", "They agree on the sign of each energy that more than one of them gives."], "rates_per_second": {"about": "At 25, 100, 250 and 400 °C, for crossing one copy of that saddle from the site that its barrier counts from, by transition-state theory with no tunnelling or recrossing. The prefactors haven't been checked against measurements, and an error of 0.1 eV in a barrier changes a rate 49-fold at 25 °C and 5.6-fold at 400 °C.", "hopping, in the easiest direction": {"prefactor": "6.2e12, 7.8e12, 1.1e13, 1.4e13 (assumed to be kT/h, so these rates may be tenfold off or more)", "r²SCAN+rVV10": "1.5e5, 6.3e6, 4.9e8, 5.9e9", "PBEsol": "2.1e4, 1.3e6, 1.6e8, 2.5e9", "RPBE": "8.7e1, 1.7e4, 7.1e6, 2.2e8", "fastest_over_slowest": "1.7e3, 3.8e2, 69, 27"}, "exchange with a surface atom": {"prefactor": "6.2e12, 7.8e12, 1.1e13, 1.4e13 (assumed to be kT/h, so these rates may be tenfold off or more)", "r²SCAN+rVV10": "1.1e-2, 1.3e1, 4.2e4, 4.1e6", "PBEsol": "2.6e-5, 1.0e-1, 1.4e3, 2.8e5", "fastest_over_slowest": "4.2e2, 1.2e2, 31, 14"}}, "routes_in_r²SCAN+rVV10": {"barrier for hopping, in the easiest direction": "Routes of this height span the whole plane. On the corrected potential one of them has 3 moves, of 2.3, 0.2 and 0.1 Å, and advances by (-1.3, 2.2) Å. A move of under 0.3 Å is the surface's own rearrangement, such as a dimer's flip.", "barrier for exchange with a surface atom": "On the corrected potential the Zn atom that is pushed out ends 0.0 Å from where the adatom was."}, "sites_and_saddles_in_r²SCAN+rVV10": {"lowest site": {"place": "the site atop an atom", "nearest_neighbours_A": "1 Zn at 2.37, 6 Zn at 2.73", "height_over_the_clean_slab's_outermost_atom_A": 1.76, "most_displaced_atom_of_the_slab": "Zn, by 0.69 Å", "adatom's_Bader_charge_e": 0.06, "adatom's_Hirshfeld_moment_muB": 1.81, "cell's_moment_muB": 1.54, "change_in_the_work_function_eV": -0.51, "atoms_around_the_adatom_A": "W 0.00 0.00 0.00; Zn 0.00 -0.02 -2.37; Zn 1.25 -2.17 -1.07; Zn -1.25 -2.17 -1.07; Zn 1.25 2.16 -1.09; Zn -2.51 -0.01 -1.08; Zn 2.50 -0.01 -1.08; Zn -1.25 2.16 -1.09"}, "saddle of the hop": {"energy_over_the_lowest_site_eV": 0.451, "place": "0.3 Å from a bridge", "nearest_neighbours_A": "2 Zn at 2.55, 1 Zn at 2.67, 1 Zn at 2.76", "height_over_the_clean_slab's_outermost_atom_A": 1.89, "most_displaced_atom_of_the_slab": "Zn, by 0.57 Å", "adatom's_Bader_charge_e": 0.1, "adatom's_Hirshfeld_moment_muB": 3.57, "cell's_moment_muB": 2.37, "change_in_the_work_function_eV": -0.6, "adatom's_rough_share_of_the_motion_along_the_path": 0.66, "atoms_around_the_adatom_A": "W 0.00 0.00 0.00; Zn 1.32 -0.32 -2.16; Zn -1.32 -0.32 -2.16; Zn 0.00 1.91 -1.86; Zn 0.00 -2.41 -1.33; Zn 2.53 1.91 -1.84; Zn -2.53 1.91 -1.85; Zn 2.52 -2.48 -1.90; Zn -2.53 -2.48 -1.90"}, "saddle of the exchange": {"energy_over_the_lowest_site_eV": 0.873, "nearest_neighbours_A": "1 Zn at 2.49, 2 Zn at 2.52, 2 Zn at 2.82", "height_over_the_clean_slab's_outermost_atom_A": 1.69, "most_displaced_atom_of_the_slab": "Zn, by 2.05 Å, with its neighbours 2 Zn at 2.46, 1 W at 2.49 Å", "adatom's_Bader_charge_e": 0.15, "adatom's_Hirshfeld_moment_muB": 2.73, "cell's_moment_muB": 2.25, "change_in_the_work_function_eV": -0.46, "adatom's_rough_share_of_the_motion_along_the_path": 0.37, "atoms_around_the_adatom_A": "W 0.00 0.00 0.00; Zn 0.00 -2.49 -0.06; Zn 1.29 0.84 -2.00; Zn -1.29 0.84 -2.00; Zn 2.29 -1.28 -1.04; Zn -2.29 -1.28 -1.04; Zn 0.00 3.02 -1.49; Cu 0.00 0.18 -4.00; Zn 1.28 -3.50 -1.90; Zn -1.28 -3.50 -1.90"}, "end of the exchange": {"energy_over_the_lowest_site_eV": -2.663, "nearest_neighbours_A": "1 Zn at 2.46, 3 Cu at 2.52, 6 Zn at 2.57", "height_over_the_clean_slab's_outermost_atom_A": -0.27, "most_displaced_atom_of_the_slab": "Zn, by 2.19 Å, with its neighbours 1 W at 2.46 Å", "place": "in the place of the atom that it pushed out", "adatom's_Bader_charge_e": 0.17, "adatom's_Hirshfeld_moment_muB": 0.0, "change_in_the_work_function_eV": -0.64, "atoms_around_the_adatom_A": "W 0.00 0.00 0.00; Zn 0.00 0.00 2.46; Cu -1.29 -0.74 -2.03; Cu 1.29 -0.74 -2.03; Cu 0.00 1.49 -2.03; Zn 2.55 -0.01 0.36; Zn 1.28 -2.20 0.36; Zn -2.55 -0.01 0.36; Zn 1.26 2.21 0.36; Zn -1.29 -2.20 0.36; Zn -1.26 2.21 0.36; Cu 0.00 -2.89 -1.94; Cu -2.51 1.45 -1.94; Cu 2.51 1.45 -1.94"}, "other site 1": {"energy_over_the_lowest_site_eV": 0.004, "nearest_neighbours_A": "1 Zn at 2.36, 2 Zn at 2.71, 2 Zn at 2.74, 2 Zn at 2.76", "height_over_the_clean_slab's_outermost_atom_A": 1.72, "most_displaced_atom_of_the_slab": "Zn, by 0.85 Å", "adatom's_Bader_charge_e": 0.06, "adatom's_Hirshfeld_moment_muB": 1.83, "cell's_moment_muB": 1.5, "change_in_the_work_function_eV": -0.5, "atoms_around_the_adatom_A": "W 0.00 0.00 0.00; Zn -0.29 -0.18 -2.34; Zn -1.35 2.12 -1.02; Zn 1.17 -2.23 -1.01; Zn -2.60 -0.05 -0.87; Zn -1.34 -2.23 -0.86; Zn 2.36 -0.07 -1.43; Zn 1.12 2.07 -1.44"}, "rearranged structure": {"energy_over_the_lowest_site_eV": -0.376, "nearest_neighbours_A": "1 Zn at 2.46, 4 Zn at 2.66, 2 Zn at 2.73", "height_over_the_clean_slab's_outermost_atom_A": 1.22, "most_displaced_atom_of_the_slab": "Zn, by 1.66 Å, with its neighbours 1 Cu at 2.29, 2 Cu at 2.34, 1 W at 2.46, 2 Zn at 2.46 Å", "adatom's_Bader_charge_e": 0.13, "adatom's_Hirshfeld_moment_muB": 1.87, "cell's_moment_muB": 1.64, "change_in_the_work_function_eV": -0.25, "atoms_around_the_adatom_A": "W 0.00 0.00 0.00; Zn 1.45 0.83 -1.81; Zn -1.15 -2.10 -1.16; Zn -2.39 0.06 -1.16; Zn 1.34 -1.95 -1.23; Zn -1.01 2.13 -1.23; Zn 1.27 2.42 0.07; Zn 2.73 -0.11 0.07; Cu -1.15 -0.66 -3.40; Cu 0.06 1.53 -3.56; Cu 1.35 -0.72 -3.56"}}, "in_the_other_searches": {"PBEsol": {"lowest site": {"nearest_neighbours_A": "1 Zn at 2.34, 2 Zn at 2.71, 2 Zn at 2.73, 2 Zn at 2.74", "size_of_the_adatom's_moment_muB": 0.0}, "saddle of the easiest hop": {"nearest_neighbours_A": "1 Zn at 2.41, 2 Zn at 2.48, 2 Zn at 2.75", "size_of_the_adatom's_moment_muB": 0.0}}, "RPBE": {"lowest site": {"nearest_neighbours_A": "1 Zn at 2.42, 6 Zn at 2.76", "size_of_the_adatom's_moment_muB": 1.58}, "saddle of the easiest hop": {"nearest_neighbours_A": "1 Zn at 2.49, 2 Zn at 2.57, 1 Zn at 2.77, 1 Zn at 2.78", "size_of_the_adatom's_moment_muB": 1.8}}}, "clean_surface": {"work_function_eV": {"r²SCAN+rVV10": 4.69, "PBEsol": 4.63, "RPBE": 4.29}, "top_layer's_d_band_centre_from_the_Fermi_level_eV": {"r²SCAN+rVV10": {"Zn": -7.65}}}, "free_atom": {"moment_muB": {"r²SCAN+rVV10": 6.0, "PBEsol": 6.0, "RPBE": 6.0}, "note": "Each is that method's lowest state, while the real atom has 4 unpaired electrons (by ASE's table)."}, "notes_on_the_results": {"doubts": ["In PBEsol another search's lowest site relaxed into a rearranged structure, 0.37 eV under its own. So its barriers are those of a metastable adatom.", "The search met a structure in which the atom has gone beneath the surface, or displaced or reacted with its atoms, and which is 0.38 eV lower in r²SCAN+rVV10, 0.37 eV lower in PBEsol and 2.61 eV lower in RPBE. So any barriers are those of a metastable adatom, and the barrier to that structure, which wasn't calculated, may be lower.", "The methods give the adatom unlike spins at its lowest site, with 1.8 μB in r²SCAN+rVV10, 0.0 μB in PBEsol and 1.6 μB in RPBE."]}, "run_times": ["r²SCAN+rVV10 relaxation of a bulk metal in the DFT code (1 atoms): 8 s on 8 vCPUs (AMD EPYC).", "r²SCAN+rVV10 relaxation of a clean slab (64 atoms): 287 s on 16 vCPUs (AMD EPYC).", "search for sites and paths on the learned potential PET-MAD-S v1.6.0 (65 atoms): 94 s on 8 vCPUs (Intel Xeon).", "r²SCAN+rVV10 single points that steer the search in the DFT code, 11 runs (65 atoms): 81 to 417 s each on 16 vCPUs (AMD EPYC, AMD EPYC 9755, Intel Xeon, Intel Xeon 6975P-C).", "search for sites and paths on the learned potential PET-OMat-S v1.0.0, corrected to the DFT points so far, 32 runs (65 atoms): 62 to 1,025 s each on 8 vCPUs (AMD EPYC, Intel Xeon).", "r²SCAN+rVV10 points that settle a minimum, and its search for lower states, in the DFT code, 5 runs (65 atoms): 289 to 626 s each on 16 vCPUs (Intel Xeon, Intel Xeon 6975P-C, Intel Xeon Platinum 8488C).", "r²SCAN+rVV10 points that settle a saddle, and its search for lower states, in the DFT code, 7 runs (65 atoms): 420 to 1,334 s each on 16 vCPUs (AMD EPYC, Intel Xeon, Intel Xeon 6975P-C).", "r²SCAN+rVV10 single point of a clean slab, with the search for lower states, in the DFT code (64 atoms): 370 s on 16 vCPUs (AMD EPYC).", "r²SCAN+rVV10 states of a free atom in the DFT code (1 atoms): 31 s on 8 vCPUs (AMD EPYC).", "r²SCAN+rVV10 single points for the adatom's vibrations in the DFT code, 2 runs (65 atoms): 617 to 671 s each on 16 vCPUs (AMD EPYC, Intel Xeon).", "PBEsol relaxation of a bulk metal in the DFT code (1 atoms): 7 s on 8 vCPUs (AMD EPYC).", "PBEsol relaxation of a clean slab, 2 runs (64 atoms): 15 to 143 s each on 16 vCPUs (AMD EPYC).", "PBEsol single point of a clean slab, with the search for lower states, in the DFT code (64 atoms): 170 s on 16 vCPUs (AMD EPYC).", "PBEsol states of a free atom in the DFT code (1 atoms): 13 s on 8 vCPUs (AMD EPYC).", "PBEsol points that settle a minimum, and its search for lower states, in the DFT code, 4 runs (65 atoms): 140 to 1,240 s each on 16 vCPUs (AMD EPYC, AMD EPYC 9755, Intel Xeon).", "PBEsol points that settle a saddle, and its search for lower states, in the DFT code, 6 runs (65 atoms): 406 to 987 s each on 16 vCPUs (AMD EPYC, AMD EPYC 9755, Intel Xeon).", "PBEsol single points that steer the search in the DFT code, 3 runs (65 atoms): 113 to 254 s each on 16 vCPUs (AMD EPYC 9755).", "PBEsol points that settle a saddle, and its search for lower states, in the DFT code, 4 runs (65 atoms): 34 to 86 s each on one H100.", "RPBE relaxation of a bulk metal in the DFT code (1 atoms): 6 s on 8 vCPUs (AMD EPYC).", "RPBE relaxation of a clean slab, 2 runs (64 atoms): 15 to 155 s each on 16 vCPUs (AMD EPYC).", "RPBE single point of a clean slab, with the search for lower states, in the DFT code (64 atoms): 149 s on 16 vCPUs (AMD EPYC).", "RPBE states of a free atom in the DFT code (1 atoms): 13 s on 8 vCPUs (AMD EPYC).", "RPBE points that settle a minimum, and its search for lower states, in the DFT code, 4 runs (65 atoms): 331 to 732 s each on 16 vCPUs (Intel Xeon, Intel Xeon 6975P-C).", "RPBE points that settle a saddle, and its search for lower states, in the DFT code, 2 runs (65 atoms): 441 to 508 s each on 16 vCPUs (Intel Xeon 6975P-C).", "RPBE single points that steer the search in the DFT code, 2 runs (65 atoms): 90 to 302 s each on 16 vCPUs (AMD EPYC 9755, Intel Xeon 6975P-C).", "PBEsol single points that steer the search in the DFT code (65 atoms): 13 s on one H100.", "PBEsol points that settle a minimum, and its search for lower states, in the DFT code, 3 runs (65 atoms): 33 to 61 s each on one H100.", "RPBE points that settle a saddle, and its search for lower states, in the DFT code, 2 runs (65 atoms): 35 to 44 s each on one H100.", "RPBE single points that steer the search in the DFT code, 2 runs (65 atoms): 10 to 19 s each on one H100.", "RPBE points that settle a minimum, and its search for lower states, in the DFT code, 3 runs (65 atoms): 27 to 39 s each on one H100."]}